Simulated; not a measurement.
{"formula": "PdAsS", "space_group": "Pmn2_1", "property": "band gap", "method": {"name": "HSE06, without phonons or spin–orbit coupling", "program": "dft", "known_error": "In our tests HSE06 closed several narrow gaps, of up to 0.3 eV, and an optical one of 0.75 eV. A zero can also be false where the real crystal has a lower symmetry."}, "notes": ["The calculation keeps the crystal's symmetry, so it could miss a gap that needs orbitals or charges to order, or atoms to pair."], "caution": "The crystal's structure or ground state is in some doubt; see the notes after the results.", "values": {"band_gap_eV": 0.0}, "structure": {"cell": {"a": 3.814, "b": 4.897, "c": 5.932}, "sites": [["Pd", "2a", 0, 0.2461, 0], ["As", "2a", 0, 0.0543, 0.3863], ["S", "2a", 0, 0.4286, 0.612]], "relaxed_in": "r²SCAN", "starting_structure": "a calculated one from the Alexandria database"}, "ground_state": {"method": "r²SCAN", "program": "dft", "energy_above_hull_meV_per_atom": 26, "band_gap_eV": 0.0, "magnetic_order": "none"}, "notes_on_the_results": {"notes": ["The remaining notes are on the crystal's structure and ground state.", "The crystal lies 26 meV per atom above another structure of this formula, a measured one (COD 9012262) in space group P2_13."]}, "run_times": {"this_property": ["HSE06 single point with band energies (6 atoms, 180 k-points, bands at 10 k-points): 50 s on 16 vCPUs (Intel Xeon).", "HSE06 single point (6 atoms, 180 k-points): 21 s on 16 vCPUs (Intel Xeon).", "Together these used 19 vCPU-minutes."]}}